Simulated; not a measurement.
{"formula": "LaCu3O4", "space_group": "Pm-3n", "property": "phonon spectrum", "method": {"name": "harmonic phonons by finite displacements in r²SCAN", "program": "The DFT code for the forces and phonopy 4.13 for the interpolation, with our own scripts for the force constants and sums", "known_error": "In our tests on crystals that r²SCAN makes magnetic metals, the highest optical frequency at Γ, without any longitudinal shift, was typically 4% from the measured one and at worst 19% (12 crystals), but it gave a stable ferromagnet (hcp Co) a large imaginary mode in two programs."}, "notes": ["The force constants are from frozen waves at 6 distinct wavevectors, on a superlattice that is at least 11 Å across.", "Its magnetic state has less symmetry than its space group, as has any distortion that comes with it, which can split modes, and where it makes two kinds of one named point, the softer is listed.", "The electrons are smeared by 0.15 eV, which weakens any anomaly that comes from the Fermi surface.", "The sums over the modes are given whether or not the crystal survives to each temperature, and leave out anharmonicity, thermal expansion, the electrons' part and the spins' part.", "The k-points can move a metal's low modes far: in our tests a denser mesh raised one by half in one metal, and made a large imaginary one real in another.", "The spectrum is that of this magnetic state, and weak moments that the real metal lacks could hide an instability.", "An instability that the Fermi surface causes between the calculated wavevectors could be missed, as could a weak one to a uniform strain.", "The Debye temperature is that of a Debye spectrum with the same mean frequency, and can lie far from the usual one, which rests on the sound waves.", "The dispersion's lines are in the reciprocal axes of the conventional cell, and run from Γ up to the wave that doubles the primitive cell. A point with * is interpolated, which is least sure for the lowest branches, and can make a real mode imaginary. The moments make some equivalent directions unlike. Each line is only one of those, and its indices don't say which.", "The remaining notes are on the crystal's structure and ground state.", "r²SCAN binds monovalent Cu in oxides too weakly against divalent Cu and the metal, by about 0.1 eV for each Cu atom in our test against measurement. So it makes Cu₂O unstable against CuO and Cu, though the real one is stable.", "Without a U, r²SCAN can turn an insulating oxide or halide with moments into a metal.", "r²SCAN can give a metal moments that are too large, or that the real one lacks, and can choose the wrong order."], "caution": "Some of these results are doubtful; see the notes after them.", "values": {"has_imaginary_modes": false, "highest_frequency_cm-1": 562, "optical_frequencies_at_gamma_cm-1": [121, 121, 127, 128, 130, 130, 132, 132, 135, 139, 144, 144, 144, 149, 149, 151, 154, 168, 170, 170, 242, 247, 247, 273, 273, 285, 310, 354, 354, 354, 360, 373, 373, 395, 395, 396, 398, 405, 426, 432, 432, 448, 448, 450, 562], "frequencies_at_zone_boundary_cm-1": {"X": [63, 68, 78, 80, 108, 111, 113, 126, 128, 129, 139, 141, 142, 144, 158, 158, 170, 171, 190, 191, 195, 198, 200, 202, 249, 253, 285, 294, 301, 306, 337, 341, 348, 358, 366, 371, 376, 380, 396, 400, 413, 422, 427, 429, 441, 441, 508, 510], "M": [76, 80, 82, 95, 104, 108, 123, 126, 128, 128, 138, 149, 150, 151, 166, 169, 170, 185, 206, 208, 210, 212, 215, 226, 250, 283, 284, 290, 311, 331, 332, 347, 353, 355, 356, 360, 372, 383, 384, 393, 412, 412, 417, 419, 420, 449, 510, 511], "R": [111, 111, 112, 113, 115, 115, 132, 132, 133, 135, 135, 135, 157, 157, 159, 159, 193, 193, 197, 197, 199, 199, 227, 227, 288, 288, 301, 301, 303, 304, 358, 358, 361, 361, 364, 377, 384, 384, 396, 397, 411, 411, 411, 414, 414, 414, 481, 485]}, "dispersion_cm-1": {"(ζ, 0, 0)": {"ζ = 0": [0, 0, 0, 121, 121, 127, 128, 129, 130, 132, 132, 135, 139, 144, 144, 144, 149, 149, 151, 154, 168, 170, 170, 242, 247, 247, 273, 273, 285, 310, 353, 354, 354, 360, 373, 373, 395, 395, 396, 398, 405, 426, 432, 432, 448, 448, 450, 562], "ζ = 1/4*": [35, 35, 79, 103, 103, 115, 127, 130, 133, 137, 138, 138, 143, 144, 144, 149, 161, 162, 170, 175, 178, 186, 188, 227, 247, 247, 280, 280, 281, 332, 339, 352, 355, 367, 368, 368, 375, 394, 395, 403, 413, 429, 431, 431, 446, 446, 454, 550], "ζ = 1/2": [63, 64, 78, 78, 111, 111, 126, 126, 133, 133, 141, 141, 143, 144, 157, 157, 170, 171, 190, 190, 198, 198, 199, 202, 250, 251, 289, 292, 303, 303, 354, 356, 357, 358, 363, 363, 383, 383, 392, 393, 415, 415, 428, 433, 443, 443, 509, 509]}, "(ζ, ζ, 0)": {"ζ = 0": [0, 0, 0, 121, 121, 127, 128, 129, 130, 132, 132, 135, 139, 144, 144, 144, 149, 149, 151, 154, 168, 170, 170, 242, 247, 247, 273, 273, 285, 310, 353, 354, 354, 360, 373, 373, 395, 395, 396, 398, 405, 426, 432, 432, 448, 448, 450, 562], "ζ = 1/4*": [47, 61, 99, 100, 103, 116, 122, 129, 130, 133, 135, 138, 144, 145, 146, 149, 169, 172, 174, 192, 197, 204, 209, 227, 237, 246, 275, 286, 289, 327, 341, 348, 353, 359, 364, 366, 382, 391, 392, 402, 414, 418, 425, 433, 437, 446, 469, 540], "ζ = 1/2": [76, 80, 82, 95, 104, 108, 123, 126, 128, 128, 138, 149, 150, 151, 166, 169, 170, 185, 206, 208, 210, 212, 215, 226, 250, 283, 284, 290, 311, 331, 332, 347, 353, 355, 356, 360, 372, 383, 384, 393, 412, 412, 417, 419, 420, 449, 510, 511]}, "(ζ, ζ, ζ)": {"ζ = 0": [0, 0, 0, 121, 121, 127, 128, 129, 130, 132, 132, 135, 139, 144, 144, 144, 149, 149, 151, 154, 168, 170, 170, 242, 247, 247, 273, 273, 285, 310, 353, 354, 354, 360, 373, 373, 395, 395, 396, 398, 405, 426, 432, 432, 448, 448, 450, 562], "ζ = 1/4*": [72, 73, 97, 108, 117, 118, 125, 129, 132, 133, 134, 138, 141, 142, 143, 153, 156, 187, 188, 189, 215, 221, 226, 231, 234, 236, 278, 285, 297, 315, 344, 346, 354, 359, 361, 369, 382, 387, 390, 407, 409, 415, 428, 430, 433, 434, 478, 530], "ζ = 1/2": [111, 111, 112, 113, 115, 115, 132, 132, 133, 135, 135, 135, 157, 157, 159, 159, 193, 193, 197, 197, 199, 199, 227, 227, 288, 288, 301, 301, 303, 304, 358, 358, 361, 361, 364, 377, 384, 384, 396, 397, 411, 411, 411, 414, 414, 414, 481, 485]}}, "density_of_states": {"bin_width_cm-1": 40, "percent_of_modes": [0, 3, 9, 21, 9, 8, 4, 7, 9, 12, 12, 2, 3, 1, 0]}, "mean_frequency_cm-1": 259, "mean_frequency_by_element_cm-1": {"La": 142, "Cu": 177, "O": 350}, "debye_temperature_of_the_mean_frequency_K": 498, "widest_gap_cm-1": 0, "zero_point_energy_meV_per_atom": 48.3, "vibrational_free_energy_meV_per_atom": {"50 K": 48, "100 K": 46, "200 K": 34, "298 K": 13, "600 K": -92, "1000 K": -289}, "vibrational_entropy_J_per_K_mol_atoms": {"50 K": 1.6, "100 K": 6.5, "200 K": 16.7, "298 K": 24.7, "600 K": 40.7, "1000 K": 53.2}, "isochoric_heat_capacity_J_per_K_mol_atoms": {"50 K": 4.0, "100 K": 10.6, "200 K": 18.4, "298 K": 21.5, "600 K": 24.0, "1000 K": 24.6}, "isochoric_specific_heat_at_298_K_J_per_g_K": 0.437, "mean_on_site_force_constant_N_per_m": {"La": 193, "Cu": 139, "O": 125}, "rms_displacement_along_one_axis_at_298_K_Å": {"La": 0.068, "Cu": 0.081, "O": 0.089}, "rms_displacement_along_one_axis_at_0_K_Å": {"La": 0.032, "Cu": 0.042, "O": 0.059}}, "structure": {"cell": {"a": 5.747}, "sites": [["La", "2a", 0, 0, 0], ["Cu", "6c", 0.25, 0, 0.5], ["O", "8e", 0.25, 0.25, 0.25]], "relaxed_in": "r²SCAN", "starting_structure": "a calculated one from the Alexandria database"}, "ground_state": {"method": "r²SCAN", "program": "dft", "energy_above_hull_meV_per_atom": 65, "magnetic_order": "antiferromagnetic"}, "notes_on_the_results": {"notes": ["The zone's boundary is listed only where a wave doubles the cell. The softest mode there has 51% of its kinetic energy on Cu, 32% on La and 17% on O, and moves the atoms mostly across the wavevector.", "The spectrum has no gap wider than 6 cm⁻¹.", "It's calculated as a metal, without LO–TO splitting, so if the real crystal has a gap, the top of each band of modes may be too low.", "The forces are those of its calculated antiferromagnetic order at 0 K.", "The remaining notes are on the crystal's structure and ground state.", "In its magnetic order, a distortion shifts atoms by up to 0.01 Å, which is averaged out in the structure that is given."]}, "run_times": {"this_property": ["r²SCAN single point, 65 runs (spin-polarised): from 67 s (32 atoms, 216 k-points) to 8.2 min (64 atoms, 108 k-points) on 16 vCPUs, summing to 5.1 h.", "phonopy, phonon spectrum and thermal properties from given force constants (16 atoms): 2 s on 4 vCPUs (Intel Xeon).", "phonopy, phonon density of states from given force constants (16 atoms): 1 s on 4 vCPUs (Intel Xeon).", "phonopy, phonon dispersion from given force constants (16 atoms): 1 s on 4 vCPUs (Intel Xeon).", "Together these used 81 vCPU-hours."]}}